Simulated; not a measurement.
{"formula": "Cs2RbYF6", "space_group": "Fm-3m", "property": "effective masses", "method": {"name": "r²SCAN without spin–orbit coupling or phonons, as the bare bands' conductivity masses, averaged over each edge's carriers at 300 K", "program": "The DFT code and BoltzTraP2 26.3.1", "known_error": "We have no test on bands as narrow as its holes', whose masses depend strongly on the functional, and whose real carriers often hop as small polarons, while in our tests the electrons' masses of 12 semiconductors were 8% off HSE06's."}, "notes": ["The distance to the next band is the least at one k-point, among the states within 0.1 eV of the edge.", "The remaining notes are on the crystal's structure and ground state.", "A real form can lie above another if it is made at high pressure or temperature. DFT can also misrank two forms, as r²SCAN puts rutile above anatase, and hcp Co above bcc.", "The gap of a halide in r²SCAN is typically 25 to 35% too narrow, by our tests."], "caution": "The crystal's structure or ground state is in some doubt; see the notes after the results.", "structure": {"cell": {"a": 9.652}, "sites": [["Cs", "8c", 0.25, 0.25, 0.25], ["Rb", "4a", 0, 0, 0], ["Y", "4b", 0.5, 0.5, 0.5], ["F", "24e", 0.2758, 0, 0]], "relaxed_in": "r²SCAN", "starting_structure": "a measured one from the Crystallography Open Database"}, "values": {"electron_mass_mₑ": 0.49, "electron_density_of_states_mass_mₑ": 0.48, "effective_density_of_conduction_states_at_300_K_per_cm3": 8.4e+18, "conduction_bottom_at": "Γ", "distance_to_the_next_conduction_band_eV": 1.19, "hole_mass_mₑ": 3.8, "hole_density_of_states_mass_mₑ": 37, "effective_density_of_valence_states_at_300_K_per_cm3": 5.6e+21, "valence_top_at": "X", "distance_to_the_next_valence_band_eV": 0.0}, "ground_state": {"method": "r²SCAN", "program": "dft", "energy_above_hull_meV_per_atom": 11, "magnetic_order": "none"}, "notes_on_the_results": {"notes": ["Two bands meet at the valence top.", "The remaining notes are on the crystal's structure and ground state.", "The crystal lies 11 meV per atom above another structure of this formula, one from Alexandria in space group P-1."]}, "run_times": {"this_property": ["r²SCAN single point with band energies, 3 runs (10 atoms, 4×4×4 k-mesh): from 5 s (bands at 1 k-point) to 12 s (bands at 92 k-points) on 4 vCPUs (AMD EPYC), summing to 24 s.", "r²SCAN single point with band energies, 4 runs (10 atoms, 4×4×4 k-mesh): from 7 s (bands at 246 k-points) to 14 s (bands at 320 k-points) on 16 vCPUs (AMD EPYC), summing to 36 s.", "BoltzTraP2, band interpolation and Boltzmann transport (10 atoms, 13 bands, 571 irreducible k-points): 15 s on 4 vCPUs (Intel Xeon).", "Together these used 12 vCPU-minutes."]}}